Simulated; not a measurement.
{"material": "amorphous SiO₂/largely crystalline HfO₂ with an oxide layer of 75% U and 25% B", "family": "dipole layers between amorphous silica and largely crystalline hafnia", "design": {"dopant": "U", "codopant": "B", "share": 25}, "added_cations_1e14_per_cm2": {"B": 1.81, "U": 5.44}, "method": "Learned potentials made this structure. NEP89 quenched the two films, and PET-MAD relaxed them, and then, with every mass set to 25 u, melted the middle of the stack at 5000 K, held it at 3200 K for 4.5 ps, cooled it to 1400 K in 9 ps and then to 100 K, and relaxed it. r²SCAN at 500 eV (PAW, Γ point, dipole correction) then relaxed it for up to 12 steps, towards 0.12 eV/Å. Atoms tagged 0 stayed where the potentials put them, and those tagged 2 moved as one body. The undoped stacks' and crystalline oxides' values were calculated beforehand in the DFT code, with the same PAW files. A threshold shift is the vacuum step of a blank, which is the same stack with a layer of HfO₂, less this stack's.", "check_against_measurements": "This method missed its check: for six elements, differences between mean shifts were 0.32 V off, where 0.25 was allowed and predicting no change gives 0.44. That supports a large change's direction, and not its size. The other quantities are unchecked. No measured shift was compared for B. No measured shift was compared for U.", "limits": "There is no silicon channel, gate metal or fixed charge, and the layer was put at the interface by hand. The potentials have no explicit long-range electrostatics. PET-MAD's energies favour large dipoles more than r²SCAN's do, so it probably exaggerates differences between layers. The slab's free faces can set its gap. The melt's height is fixed by an assumed volume for each oxide, which the added thickness mostly repeats.", "note": "This is one small glass. Its step scatters from glass to glass by 0.6 to 1.2 V, depending on the layer, so only the mean of many is a prediction. A state's shares are as the DFT code divides it among the atoms, and another division would give other shares.", "zero_of_the_shifts": "The blank only adds HfO₂ to HfO₂, which should shift nothing, yet its vacuum step lies 0.26 ± 0.05 V from that of the stack with no layer, for an unknown cause. So the zero of these shifts is unsure by about that much, and those from the blank were mostly more negative than the measured ones.", "threshold_shift_of_all_cells_V": {"mean": -0.336, "standard_error": 0.064, "cells": 117, "mean_from_the_stack_with_no_layer": -0.076}, "r2SCAN": {"vacuum_step_hafnia_less_silica_eV": -1.129, "slab_gap_eV": 1.394, "highest_filled_state_shares": {"Si": 0.0, "O": 0.95, "Hf": 0.05, "U": 0.0, "B": 0.0}, "lowest_empty_state_shares": {"Si": 0.0, "O": 0.11, "Hf": 0.01, "U": 0.88, "B": 0.0}, "threshold_shift_V": -0.267, "largest_force_left_eV_per_angstrom": 1.281, "dopants": {"B": {"effective_coordination_number": 2.99, "oxygen_bond_angstrom": 1.37, "share_of_its_oxygens_on_Si": 0.0, "share_of_its_oxygens_on_Hf": 0.67}, "U": {"effective_coordination_number": 4.79, "oxygen_bond_angstrom": 2.042, "share_of_its_oxygens_on_Si": 0.26, "share_of_its_oxygens_on_Hf": 0.58}}, "Si_O_Si_bridges": 42, "oxygens_on_one_Si": 12, "O_O_bonds": 0}, "structure_from_the_learned_potentials": {"cell_angstrom": [10.5, 10.5, 30.0], "elements": "Si O O Si O O O O O O O O O O Si O O O O Si O Si O Si O O O Si O O Si O Si Si O O O O O Si O O Si Si Si Si Si O O O O O O Si Si O O O Si Si Si Si O O O O O O Si Si O O O O Hf O O Hf Hf O O Hf O O O O O Hf Hf O O Hf Hf O O Hf O O O O O Hf O O O Hf Hf Hf O O Hf O O O Hf O O O O O O O O Hf O Hf Hf Hf Hf O O O O O O O O Hf Hf Hf Hf O O O O O U O O U U O O U O U O O O O O O O O O O O B O O U O B", "tags": "10011111001101001000000010101101100110010001010000011001001111001111100122122122222111111222112121112121222112121222112211221121211122121222111111111111111111111111111111111", "positions_angstrom": [[5.725, 4.835, 9.831], [6.033, 1.217, 6.394], [3.886, 8.082, 8.71], [3.051, 3.658, 10.768], [1.799, 1.205, 13.479], [0.98, 6.087, 12.173], [8.224, 9.652, 10.464], [6.771, 3.607, 9.792], [4.447, 2.524, 8.12], [1.002, 2.716, 5.357], [1.008, 7.181, 15.448], [8.32, 1.966, 11.371], [8.086, 0.843, 8.079], [1.583, 7.515, 9.895], [3.244, 1.565, 8.65], [6.092, 9.52, 7.926], [2.195, 4.861, 10.153], [9.304, 9.105, 8.128], [6.905, 5.936, 6.122], [1.547, 9.244, 5.961], [5.449, 5.414, 8.373], [9.769, 4.477, 8.589], [0.288, 3.91, 7.489], [2.596, 6.413, 6.084], [6.397, 9.973, 12.569], [10.462, 9.365, 5.681], [10.118, 0.694, 9.791], [6.982, 0.121, 7.096], [4.006, 0.468, 14.665], [4.543, 4.185, 10.66], [2.14, 1.703, 5.972], [8.144, 4.577, 11.835], [7.18, 5.922, 12.063], [4.805, 9.402, 8.897], [7.857, 9.764, 6.028], [9.206, 3.311, 9.504], [9.721, 8.611, 14.022], [8.753, 5.523, 7.899], [1.642, 5.239, 5.486], [2.796, 10.484, 13.685], [5.622, 3.816, 6.221], [9.032, 7.354, 6.065], [8.516, 5.862, 6.335], [9.842, 1.352, 11.256], [4.952, 2.414, 6.57], [1.452, 2.645, 12.914], [9.152, 8.893, 6.493], [4.192, 6.049, 6.064], [2.104, 0.169, 5.42], [2.278, 7.878, 5.379], [9.487, 4.816, 5.474], [2.841, 2.189, 10.066], [9.825, 0.182, 12.391], [5.515, 5.344, 6.737], [2.284, 7.912, 8.461], [5.237, 9.403, 10.43], [2.138, 6.531, 7.639], [2.01, 1.713, 7.608], [8.903, 10.317, 9.135], [0.549, 8.716, 15.017], [1.136, 6.041, 10.55], [8.086, 3.398, 10.675], [3.814, 0.082, 8.488], [1.738, 9.137, 7.564], [10.348, 5.533, 9.717], [0.423, 2.462, 11.659], [6.316, 6.062, 10.708], [0.147, 9.518, 16.326], [4.986, 9.341, 12.016], [0.465, 4.179, 5.899], [3.65, 2.209, 5.622], [6.306, 8.215, 15.291], [7.323, 10.046, 24.577], [2.075, 3.034, 24.594], [9.684, 9.977, 18.038], [2.075, 10.039, 24.582], [4.518, 6.532, 24.643], [5.889, 4.536, 17.215], [5.947, 3.035, 23.103], [9.762, 3.038, 24.64], [7.322, 3.042, 24.57], [0.702, 10.04, 23.11], [9.764, 6.542, 24.634], [3.596, 10.127, 12.309], [7.98, 7.319, 12.253], [8.307, 2.65, 19.779], [3.041, 10.224, 20.0], [4.043, 10.069, 18.275], [7.542, 4.633, 20.514], [2.074, 6.542, 24.593], [4.518, 3.029, 24.638], [0.704, 3.041, 23.119], [1.088, 4.871, 19.867], [1.15, 6.6, 20.868], [10.087, 4.789, 22.825], [1.719, 1.281, 20.484], [2.111, 8.287, 22.63], [0.816, 10.064, 21.119], [4.83, 3.443, 18.524], [6.176, 9.975, 21.1], [7.359, 8.289, 22.625], [1.744, 8.496, 20.23], [10.086, 8.291, 22.819], [2.881, 8.283, 18.35], [2.114, 4.792, 22.637], [8.617, 8.29, 24.207], [3.367, 1.282, 24.216], [7.014, 1.192, 20.451], [2.772, 5.205, 18.664], [7.361, 4.797, 22.621], [2.542, 6.657, 17.088], [4.518, 10.032, 24.641], [3.404, 1.27, 17.399], [9.764, 10.04, 24.633], [8.614, 1.29, 24.204], [7.358, 1.29, 22.619], [5.521, 9.998, 16.781], [6.293, 6.328, 20.936], [10.086, 1.293, 22.82], [4.831, 1.283, 22.819], [3.321, 2.425, 19.925], [0.295, 0.961, 19.019], [4.836, 4.786, 22.828], [3.366, 8.282, 24.216], [8.656, 7.354, 20.415], [1.208, 5.52, 14.138], [8.614, 4.789, 24.208], [9.688, 2.568, 18.34], [5.948, 10.035, 23.108], [6.235, 3.126, 20.992], [1.07, 3.329, 18.288], [9.518, 4.889, 19.623], [2.111, 1.294, 22.631], [4.834, 8.283, 22.825], [7.127, 5.334, 18.608], [7.324, 6.541, 24.587], [8.081, 10.199, 19.43], [0.705, 6.54, 23.116], [5.953, 6.536, 23.113], [3.37, 4.783, 24.221], [2.855, 3.495, 17.428], [8.916, 2.55, 14.103], [6.923, 2.907, 16.496], [3.32, 5.849, 13.927], [5.557, 8.606, 19.086], [3.578, 7.897, 15.657], [4.842, 6.858, 14.59], [0.844, 3.114, 20.956], [6.962, 0.008, 15.073], [5.504, 1.621, 15.541], [9.119, 6.066, 17.586], [9.336, 4.216, 16.998], [4.557, 5.915, 16.718], [8.348, 9.31, 12.614], [6.276, 2.637, 14.08], [7.085, 8.204, 20.11], [5.338, 1.215, 19.253], [0.568, 6.235, 17.997], [9.02, 1.211, 17.185], [2.761, 3.386, 12.319], [4.421, 3.327, 15.966], [2.09, 4.854, 16.107], [0.274, 8.688, 19.051], [1.821, 9.3, 14.178], [8.5, 7.877, 17.722], [0.912, 3.585, 14.061], [4.875, 7.904, 12.734], [4.518, 2.348, 19.319], [9.567, 5.396, 14.553], [6.386, 5.592, 13.433], [8.113, 4.025, 14.71], [7.252, 5.462, 15.905], [6.3, 9.515, 15.748]]}, "structure_after_r2SCAN": {"cell_angstrom": [10.5, 10.5, 30.0], "elements": "Si O O Si O O O O O O O O O O Si O O O O Si O Si O Si O O O Si O O Si O Si Si O O O O O Si O O Si Si Si Si Si O O O O O O Si Si O O O Si Si Si Si O O O O O O Si Si O O O O Hf O O Hf Hf O O Hf O O O O O Hf Hf O O Hf Hf O O Hf O O O O O Hf O O O Hf Hf Hf O O Hf O O O Hf O O O O O O O O Hf O Hf Hf Hf Hf O O O O O O O O Hf Hf Hf Hf O O O O O U O O U U O O U O U O O O O O O O O O O O B O O U O B", "tags": "10011111001101001000000010101101100110010001010000011001001111001111100122122122222111111222112121112121222112121222112211221121211122121222111111111111111111111111111111111", "positions_angstrom": [[5.724, 4.82, 9.829], [6.033, 1.217, 6.394], [3.886, 8.082, 8.71], [3.047, 3.694, 10.738], [1.88, 1.242, 13.407], [1.102, 6.066, 12.088], [8.267, 9.658, 10.522], [6.735, 3.563, 9.796], [4.447, 2.524, 8.12], [1.002, 2.716, 5.357], [1.241, 7.218, 15.264], [8.294, 1.898, 11.308], [8.086, 0.843, 8.079], [1.57, 7.53, 9.88], [3.244, 1.565, 8.65], [6.092, 9.52, 7.926], [2.218, 4.859, 10.02], [9.304, 9.105, 8.128], [6.905, 5.936, 6.122], [1.547, 9.244, 5.961], [5.449, 5.414, 8.373], [9.769, 4.477, 8.589], [0.288, 3.91, 7.489], [2.596, 6.413, 6.084], [6.398, 9.948, 12.574], [10.462, 9.365, 5.681], [10.138, 0.674, 9.775], [6.982, 0.121, 7.096], [4.01, 0.226, 14.501], [4.542, 4.235, 10.722], [2.14, 1.703, 5.972], [8.228, 4.518, 11.787], [7.293, 5.886, 11.991], [4.805, 9.402, 8.897], [7.857, 9.764, 6.028], [9.189, 3.287, 9.459], [9.873, 8.446, 13.804], [8.753, 5.523, 7.899], [1.642, 5.239, 5.486], [2.842, 10.465, 13.426], [5.622, 3.816, 6.221], [9.032, 7.354, 6.065], [8.516, 5.862, 6.335], [9.82, 1.3, 11.241], [4.952, 2.414, 6.57], [1.39, 2.654, 12.878], [9.152, 8.893, 6.493], [4.192, 6.049, 6.064], [2.104, 0.169, 5.42], [2.278, 7.878, 5.379], [9.487, 4.816, 5.474], [2.87, 2.204, 10.082], [9.856, 0.158, 12.4], [5.515, 5.344, 6.737], [2.284, 7.912, 8.461], [5.394, 9.396, 10.357], [2.138, 6.531, 7.639], [2.01, 1.713, 7.608], [8.901, 10.308, 9.14], [0.721, 8.693, 14.709], [1.172, 6.033, 10.469], [8.076, 3.335, 10.626], [3.814, 0.082, 8.488], [1.738, 9.137, 7.564], [10.342, 5.514, 9.729], [0.365, 2.456, 11.639], [6.388, 6.032, 10.671], [0.451, 9.651, 15.957], [5.023, 9.385, 11.898], [0.465, 4.179, 5.899], [3.65, 2.209, 5.622], [6.653, 8.102, 14.826], [7.748, 10.094, 24.312], [2.5, 3.083, 24.329], [10.075, 10.013, 17.722], [2.5, 10.088, 24.317], [4.943, 6.58, 24.378], [6.216, 4.581, 16.85], [6.372, 3.083, 22.838], [10.187, 3.087, 24.375], [7.747, 3.091, 24.305], [1.127, 10.089, 22.845], [10.189, 6.59, 24.369], [3.662, 10.246, 12.037], [8.069, 7.285, 12.186], [8.789, 2.625, 19.694], [3.513, 10.209, 19.662], [4.718, 9.742, 18.092], [7.995, 4.65, 20.245], [2.499, 6.59, 24.328], [4.943, 3.078, 24.373], [1.129, 3.09, 22.854], [1.443, 4.919, 19.668], [1.459, 6.664, 20.634], [10.512, 4.838, 22.56], [2.15, 1.274, 20.156], [2.536, 8.336, 22.366], [1.254, 10.102, 20.834], [5.334, 3.46, 18.26], [6.536, 9.971, 20.796], [7.784, 8.338, 22.36], [2.17, 8.517, 19.981], [10.51, 8.339, 22.554], [3.404, 8.166, 18.209], [2.539, 4.841, 22.372], [9.042, 8.338, 23.942], [3.792, 1.331, 23.951], [7.427, 1.278, 20.233], [3.128, 5.324, 18.508], [7.786, 4.846, 22.356], [2.77, 6.772, 16.817], [4.942, 10.081, 24.376], [4.296, 1.007, 16.938], [10.189, 10.088, 24.368], [9.039, 1.338, 23.94], [7.782, 1.339, 22.354], [6.143, 9.874, 16.398], [6.705, 6.528, 20.702], [10.511, 1.342, 22.556], [5.256, 1.332, 22.554], [3.622, 2.338, 19.16], [0.737, 1.014, 18.694], [5.261, 4.834, 22.563], [3.791, 8.33, 23.951], [8.987, 6.946, 19.705], [1.436, 5.509, 13.992], [9.039, 4.838, 23.943], [10.077, 2.638, 18.153], [6.373, 10.084, 22.843], [6.642, 3.165, 20.733], [1.429, 3.43, 18.03], [9.917, 4.732, 19.323], [2.536, 1.343, 22.366], [5.259, 8.332, 22.56], [7.453, 5.152, 18.37], [7.749, 6.59, 24.322], [8.606, 10.11, 19.398], [1.13, 6.589, 22.851], [6.378, 6.584, 22.848], [3.794, 4.832, 23.956], [3.208, 3.75, 17.29], [8.937, 2.45, 13.955], [7.19, 3.084, 15.921], [3.489, 5.887, 13.753], [6.141, 8.485, 18.692], [3.805, 7.998, 15.46], [5.032, 6.881, 14.36], [1.333, 3.116, 20.685], [7.8, -0.376, 14.712], [5.469, 1.48, 15.34], [9.382, 6.136, 17.447], [9.676, 4.232, 16.738], [4.789, 5.941, 16.423], [8.351, 9.297, 12.691], [6.011, 2.015, 13.72], [7.619, 8.313, 20.071], [5.784, 1.21, 19.003], [0.84, 6.309, 17.819], [9.207, 1.255, 17.14], [2.634, 3.522, 12.296], [4.619, 3.379, 15.786], [2.326, 4.961, 15.938], [0.802, 8.796, 18.694], [1.895, 9.195, 13.715], [8.964, 8.024, 17.329], [0.835, 3.588, 14.054], [4.816, 7.926, 12.559], [4.945, 2.298, 18.86], [9.793, 5.615, 14.322], [6.489, 5.535, 13.371], [8.606, 4.099, 14.618], [7.724, 5.637, 15.857], [6.896, 9.356, 15.383]]}, "run_times": ["melt and quench of 2 cells with the learned potential PET-MAD, 64 runs (173 atoms): 2,401 to 6,276 s each on 4 vCPUs (AMD EPYC, Intel Xeon).", "r²SCAN relaxation, 126 runs (173 atoms): 574 to 7,458 s each on 16 vCPUs (AMD EPYC, Intel Xeon).", "HSE06 single point, 4 runs (173 atoms): 693 to 2,666 s each on 16 vCPUs (AMD EPYC, Intel Xeon)."]}